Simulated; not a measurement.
{"formula": "Tl2CrZr2Se6", "space_group": "C2/m", "property": "band gap", "method": {"name": "HSE06, without phonons or spin–orbit coupling, but for the values that name the coupling", "program": "dft", "known_error": "In our tests on 44 magnetic insulators of 3d metals, HSE06 missed the measured gap, mostly an edge of absorption, by 0.7 eV on average, and was usually too wide."}, "notes": ["Whether the gap is direct is judged in the zone of the magnetic cell, which is twice as large as the crystal's primitive cell and folds its bands.", "HSE06 can open a false gap in a magnetic chalcogenide, pnictide or intermetallic compound of V, Cr, Fe, Co or Ni that is really a metal, or make a real gap far too wide: in one of our tests three times the measured one.", "That is with the moments along c, and is only an estimate, since a magnet's band edges may be other states in the two methods.", "The remaining notes are on the crystal's structure and ground state.", "r²SCAN+rVV10 can choose the wrong magnetic order, or give one to a crystal that really has none."], "caution": "The crystal's structure or ground state is in some doubt; see the notes after the results.", "structure": {"cell": {"a": 6.609, "b": 11.465, "c": 8.077, "beta": 105.85}, "sites": [["Tl", "4g", 0, 0.1669, 0], ["Cr", "2c", 0, 0, 0.5], ["Zr", "4h", 0, 0.3283, 0.5], ["Se", "4i", 0.2603, 0, 0.311], ["Se", "8j", 0.2384, 0.1633, 0.7006]], "relaxed_in": "r²SCAN+rVV10", "starting_structure": "a calculated one from the Alexandria database"}, "values": {"band_gap_eV": 0.76, "gap_type": "indirect", "least_direct_gap_eV": 0.96, "band_gap_with_spin_orbit_eV": 0.75}, "ground_state": {"method": "r²SCAN+rVV10", "program": "dft", "energy_above_hull_meV_per_atom": 26, "band_gap_eV": 0.09, "band_gap_with_spin_orbit_eV": 0.08, "magnetic_order": "antiferromagnetic"}, "notes_on_the_results": {"notes": ["The gap with spin–orbit coupling is HSE06's, less the 0.01 eV that the coupling takes from the gap in r²SCAN+rVV10 on this structure.", "The coupling changes the ground state's gap by at most a third, and on average narrows its direct gaps by under a third of the least one, so the bands are taken not to be inverted by it.", "The remaining notes are on the crystal's structure and ground state.", "The ground state's band edges weren't searched for again with spin–orbit coupling, so its gap with that may be too wide.", "Calculated moments can open a gap as narrow as this crystal's in one that is really a metal, as r²SCAN's do in TaSe₂, though a real gap may also be wider."]}, "run_times": {"this_property": ["HSE06 single point with band energies, 3 runs (22 atoms, 18 k-points, spin-polarised): from 50 s to 80 s (both of those: bands at 7 k-points) on 32 vCPUs (Intel Xeon), summing to 3.4 min.", "PBEsol+U single point, 2 runs (22 atoms, 9 k-points, spin-polarised): 11 to 13 s each on 4 vCPUs (Intel Xeon).", "PBEsol+U search for the lowest filling of the orbitals (22 atoms, 9 k-points, spin-polarised, light settings): 2.8 min on 4 vCPUs (Intel Xeon).", "Together these used 2.0 vCPU-hours."]}}